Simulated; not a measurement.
{"formula": "MgCd3O4", "space_group": "Pmmm", "property": "point defect", "of": {"defect": "Cd vacancy", "site": ["Cd", "1c", 0, 0, 0.5]}, "method": {"name": "r²SCAN supercell at one k-point, searched from several starting structures in PBEsol, corrected for its size, and set against HSE06's band edges", "program": "VASP 6.6.1, with our DFT code for the band edges and the permittivity, and pydefect 0.10.1 for the correction"}, "notes": ["Only the nearest neighbours are listed, so longer bonds may be left out.", "The remaining notes are on the crystal's structure and ground state.", "The gap of an oxide of Zn, Cd, In or tetravalent Sn in r²SCAN is often half the real one."], "caution": "Some of these results are doubtful; see the notes after them.", "structure": {"cell": {"a": 3.233, "b": 4.614, "c": 6.56}, "sites": [["Mg", "1a", 0, 0, 0], ["Cd", "1c", 0, 0, 0.5], ["Cd", "2t", 0.5, 0.5, 0.2448], ["O", "1e", 0, 0.5, 0], ["O", "1g", 0, 0.5, 0.5], ["O", "2s", 0.5, 0, 0.2247]], "relaxed_in": "r²SCAN", "starting_structure": "a calculated one from the Open Quantum Materials Database"}, "values": {"host_band_gap_eV": 1.29, "stable_charges": [2, -1, -2], "further_charges_may_be_stable": true, "transition_levels": [{"charges": "+2/-1", "above_valence_band_eV": 0.04, "below_conduction_band_eV": 1.25}, {"charges": "-1/-2", "above_valence_band_eV": 0.05, "below_conduction_band_eV": 1.24, "kind": "shallow acceptor"}], "formation_energy_with_fermi_level_at_valence_band_top_eV": {"+2": 3.22, "+1": 3.76, "-1": 3.33, "-2": 3.38}, "formation_energy_with_fermi_level_in_mid_gap_eV": 2.09, "growth_for_these_energies": {"favours_the_defect": "most", "chemical_potentials_from_elements_at_0_K_eV": {"Cd": -1.41}, "in_equilibrium_with": ["the phases into which the crystal would decompose, in its place", "O₂ gas at 1000 K and 1 bar", "solid CdO from the Materials Project"]}, "opposite_growth": {"chemical_potentials_from_elements_at_0_K_eV": {"Cd": 0.0}, "in_equilibrium_with": ["the phases into which the crystal would decompose, in its place", "elemental Cd"], "adds_to_formation_energy_eV": 1.41}}, "ground_state": {"method": "r²SCAN", "program": "our DFT code", "energy_above_hull_meV_per_atom": 66, "magnetic_order": "none"}, "notes_on_the_results": {"notes": ["Charges from +2 to −2 were calculated, in a supercell of 80 atoms whose images lie 10.3 Å apart. There, at one mean-value k-point, away from Γ, VASP relaxed 26 defect structures with PBEsol, and then, with r²SCAN, the best at each charge that the defect held. A relaxation stops, often at its first step in the second functional, once it is predicted to gain under 4 meV more in the first or 8 meV in the second, and that gain is counted. One that runs out of steps may have up to 50 meV left. The size correction (after Kumagai and Oba) uses a static permittivity of 17 to 71 by axis. Of two sites it is on the one that is lowest at a charge of −2, by 0.63 eV in PBEsol. Its other charges were started only there, and on another site its levels may differ.", "Aligned by the mean electrostatic potential, HSE06's valence-band top lies 0.72 eV below r²SCAN's, and its conduction-band bottom 0.12 eV above r²SCAN's, whose gap is 0.44 eV with the supercell's settings. Unless it is said below, a deep level stays put while those edges move, so its depth changes by that edge's shift.", "The level (+2/−1) takes more than one electron at once (negative U), and there the charge +1 lies 0.50 eV higher and 0 lies 0.02 eV higher by a hydrogen-like estimate. The level (−1/−2) is shallow: no deeper state of its hole was found by a search that began in PBEsol, and a hydrogen-like model with a calculated band mass of 0.75 free-electron masses binds it by roughly 0.049 eV.", "At a charge of −2, its 6 nearest O (at first 2.31 to 2.42 Å away) move about 0.15 Å outwards. At a charge of +2, one O atom nearby moves 2.1 Å, into the empty site, and then has 2 O at 1.46 to 1.50 Å.", "At a charge of 0 it or the atoms near it can rearrange, but the best such structure that was found misses being stable by 0.23 eV where it comes nearest: its 6 nearest O (at first 2.31 to 2.42 Å away) move by up to 0.2 Å outwards and 0.6 Å inwards, and two O have formed a bond of 1.54 Å.", "These energies put the crystal 66 meV per atom above its competing phases of other formulas, so it is taken as level with them, which narrows the chemical potentials' range or fixes them.", "At a charge of +2 the defect can capture an electron from the conduction-band bottom, which frees 0.75 eV. Its luminescence isn't settled, since with the atoms held the charge of +1 didn't stay on the defect, so these numbers are only for information. The atoms then move, by 7.9 amu^½ Å in mass-weighted distance, and give 2.22 eV to phonons, which is more than that, so it gives off no light. Of that relaxation, 0.29 eV is the correction for the cell's size, mostly for the ions' polarisation beyond it. The motion and its forces are only those within the cell. By the forces that set off that motion, the phonons' mean energy is 5 meV, and so the Huang–Rhys factor is 482. The two states' parabolas cross 0.24 eV up, which is the classical barrier to capture without light. Any error in HSE06's gap passes into these energies. This capture is at the level (+2/+1), 0.53 eV above the valence-band top and 0.75 eV below the conduction-band bottom. That isn't among the levels above, since the state at a charge of +1 misses being stable by 0.50 eV where it comes nearest. In that state, with one unpaired electron and 41% of the atoms' spin on four O, its 6 nearest O (at first 2.31 to 2.42 Å away) move by up to 0.2 Å outwards and 0.6 Å inwards, and two O have formed a bond of 1.49 Å.", "At a charge of 0 or above, the vacancy's holes can bond the anions around it in many ways. So further starting structures brought those anions together, or moved one towards the empty site. The most promising new structures, if any, were also relaxed in r²SCAN, and count where it finds them clearly lower. A still lower one isn't ruled out. That near the valence-band top, and at so high a charge, (+2/−1) may not lie in the gap at all, given the error of the correction for the cell's size.", "O₂ is taken as no richer than at 1000 K and 1 bar, and all else is at 0 K. No growth is in equilibrium with so unstable a crystal. Its own atoms' chemical potentials are on average 0.07 eV higher than those that are used, and one element's may be many times that, which would shift the formation energies, but not the levels.", "Another form of this crystal is 5 meV per atom lower, so this one may be unstable to a distortion that this supercell can't hold."], "on_the_method": {"known_error": "This sort of defect wasn't checked systematically, but donors' levels deeper than 0.1 eV were 0.4 eV from measured ones on average, and anion vacancies' 0.6 eV; formation energies were 0.5 eV off for Schottky and Frenkel pairs, nearly all in halides, and a like calculation of neutral oxygen vacancies was 0.8 eV off."}}, "run_times": {"this_property": ["Our DFT code, r²SCAN single point (8 atoms, 96 k-points): 7 s on 4 vCPUs (Intel Xeon).", "Our DFT code, HSE06 single point with band energies (8 atoms, 144 k-points, bands at 3 k-points): 56 s on 16 vCPUs (Intel Xeon).", "Our DFT code, r²SCAN single point with band energies (8 atoms, 250 k-points, bands at 4 k-points): 12 s on 4 vCPUs (Intel Xeon).", "Our DFT code, r²SCAN DFPT Γ-point phonons, permittivity and Born charges with their ground state (8 atoms, 360 k-points, further k-points of its own for the field's response): 77 s on 16 vCPUs (Intel Xeon).", "Our DFT code, r²SCAN DFPT Γ-point phonons with their ground state (8 atoms, 1,540 k-points): 74 s on 16 vCPUs (Intel Xeon).", "pydefect, finite-size charge corrections, 27 runs: 2 to 4 s each on 4 vCPUs (AMD EPYC), summing to 65 s.", "Its runs, timed or not, include those on the perfect crystal, and any on an element, but not those behind its hull of competing phases."]}}